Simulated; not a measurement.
{"step": "SiHI2* → SiHI* + I*", "face": "NiSi(111)", "about": "Part of a network of reactions for the thermal atomic layer deposition of NiSi on itself. The slab was cut from the crystal at rev-vdW-DF2's lattice (a = 5.156, b = 3.364, c = 5.600 Å), and is 8.2 Å thick, with its lowest 57% of atoms held and Ni and Si outermost. In rev-vdW-DF2 it had the lowest surface energy, by only 1 to 3%, of 39 endings of 9 low-index faces that aren't polar, each in its smallest cell, at chemical potentials midway between those of the film's equilibria with its two neighbouring solids. In rev-vdW-DF2's tests of this slab with Cl, CO and an adatom, a finer k-mesh than the energies' moved an energy of adsorption by up to 0.01 eV (0.8%), a wider cell (where the site was the same) by 0.009 eV (0.7%), and more held layers by 0.03 eV (2.3%), where the percentages are of those energies' mean size.", "method": "Plane-wave PAW DFT in our DFT code. rev-vdW-DF2 made the structures and vibrations, from starts that learned potentials proposed, and r²SCAN+rVV10, optB88-vdW and RPBE are single points on those structures. optB88-vdW is close kin to rev-vdW-DF2, so their agreement shows little, and RPBE has no dispersion, so it binds large fragments too weakly. A star marks what is adsorbed. Each fragment is alone in its cell on a clean face, where a film that grows is crowded and rough. Energies are electronic, with no zero-point energy unless they say so. The slab is Ni42Si48, with its lowest 51 atoms held, in a cell of 1.16 nm² by 25 Å, with a dipole correction. Its k-mesh is 2×2 shifted for structures and 3×3 shifted for energies, which are extrapolated from a Gaussian smearing of 0.2 eV. Each energy had a search for lower electronic states. rev-vdW-DF2's also tested for a magnet, and the other methods have spin only where it found one. Wavenumbers are with the slab held still, so by the reduced mass the stretch of a bond to one of its atoms is too low, by up to about half where that atom is much the lighter. Reactants and products are each at their lowest found, and apart, from runs that aren't among those timed here. Atoms count as bonded within 1.22 times the sum of their covalent radii plus 0.1 Å, and hollows of different stacking aren't told apart.", "search": "The learned potential PET-MAD began 18 scans and 40 guesses with the bonds half made, and refined the lowest, which it also tried at 24 other places. Another learned potential climbed from 32 copies of the lowest tops. DFT tried 3 of the lowest paths, and a lower one may exist. Moves between sites and conformers are taken to be faster than the step. One calculator jumped between all these structures, which is the likely cause of any warning on its trajectory's energy.", "known_errors": ["Against 15 barriers of small molecules on Ru, Rh, Ir and NiAl, derived from measurements (three are those of functionals that match molecular beams, one of them RPBE), the mean absolute error was 0.41 eV (46% of the mean size) in rev-vdW-DF2, 0.50 (55%) in r²SCAN+rVV10, 0.35 (39%) in optB88-vdW and 0.16 (18%) in RPBE. On average rev-vdW-DF2 put the 7 from the gas 0.56 eV (77%) too low, the 5 splittings on the surface 0.29 eV (31%) too low and the 3 recombinations 0.28 eV (22%) too high. In rev-vdW-DF2, 29 differences between them of over 0.2 eV (0.87 on average) were 58% off, and 86% had the right sign. So rev-vdW-DF2 missed our pass mark (0.2 eV and 25%, with differences under 50% off and 85% right in sign). RPBE met it. Trends between faces are barely tested. No measured case had a halogen, a precursor or a large ligand, or was on Mo or a silicide.", "A random 162 steps were searched again on PET-MAD alone, about three times as hard and from another seed. In rev-vdW-DF2 its top was over 0.1 eV lower (about 14% of a typical barrier) in 24, and that much higher in 11. Only 10 of the lower ones were converged saddles that lead to the products, and those were at most 0.5 eV lower.", "As a test of the program alone, VASP made r²SCAN+rVV10 single points on the same structures for 1099 steps of smaller fragments without spin. Its barriers differed from our DFT code's by a mean 0.004 eV (0.6% of their mean size), and by at most 0.03."], "outcome": "The top is a saddle that was converged on DFT's forces, with a negative curvature along its mode. DFT relaxations from its two sides gave the structures before and after it. Those could stop at 0.05 eV/Å, so either may be a shelf and no true minimum.", "top_above_the_reactants_eV": {"rev-vdW-DF2": 0.09, "r²SCAN+rVV10": 0.08, "optB88-vdW": 0.1, "RPBE": 0.15, "range": "0.07 eV, 67% of their mean size (0.02 eV without RPBE)"}, "reaction_energy_eV": {"rev-vdW-DF2": -0.65, "r²SCAN+rVV10": -0.75, "optB88-vdW": -0.68, "RPBE": -0.78, "range": "0.13 eV, 18% of their mean size (0.10 eV without RPBE)", "signs": "agree"}, "rates": {"about": "By transition-state theory, at kT/h over the highest in free energy of the top and the two sides, with no tunnelling, diffusion or count of equivalent paths. Where two fragments meet, a constant is per site, and is to be multiplied by both coverages. The adsorbate's atoms vibrate harmonically on a rigid slab, with imaginary modes and those under 50 cm⁻¹ raised to that, which understates the entropy of what is loosely bound.", "°C": [200, 300, 400], "forward": {"rev-vdW-DF2_zero_point_change_to_the_top_eV": -0.02, "rev-vdW-DF2_prefactor_over_the_top_at_300_°C_per_s": "4.6e+12", "log10_rate_constant_per_s": {"rev-vdW-DF2": [11.8, 12.0, 12.1], "r²SCAN+rVV10": [11.9, 12.1, 12.2], "optB88-vdW": [11.8, 12.0, 12.1], "RPBE": [11.2, 11.5, 11.7], "range": [0.7, 0.6, 0.5], "range_without_RPBE": [0.1, 0.1, 0.1]}}, "backward": {"rev-vdW-DF2_zero_point_change_to_the_top_eV": -0.02, "rev-vdW-DF2_prefactor_over_the_top_at_300_°C_per_s": "5.9e+12", "log10_rate_constant_per_s": {"rev-vdW-DF2": [5.0, 6.3, 7.3], "r²SCAN+rVV10": [4.0, 5.5, 6.6], "optB88-vdW": [4.6, 6.1, 7.1], "RPBE": [3.0, 4.7, 5.9], "range": [2.0, 1.6, 1.4], "range_without_RPBE": [1.0, 0.8, 0.7]}}}, "in_rev-vdW-DF2": {"apart": {"SiHI2*": "Si to 1 Ni; I to 1 Si", "I*": "I to 1 Si", "SiHI*": "Si to 2 Si"}, "along_the_path": {"before": {"eV_against_the_top_on_the_structures_mesh": -0.09, "parting_Si2–I4_Å": 2.7, "bonded": "Si to 1 Ni; I to 1 Si"}, "top": {"eV_against_the_top_on_the_structures_mesh": 0.0, "parting_Si2–I4_Å": 3.08, "bonded": "Si to 1 Ni and 1 Si; I to 1 Si"}, "after": {"eV_against_the_top_on_the_structures_mesh": -0.48, "parting_Si2–I4_Å": 4.29, "bonded": "I to 1 Si (×2); Si to 1 Ni and 1 Si"}}, "at_the_top": {"bonds_to_the_slab_Å": {"Si2–Ni(s)": [2.16], "Si2–Si(s)": [2.87], "I4–Si(s)": [2.61]}, "own_bonds_Å": {"I1–Si2": 2.51, "Si2–H3": 1.5, "Si2–I4": 3.08}, "bader_charge_e": -0.12, "bader_charges_e": {"I1": -0.44, "Si2": 1.32, "H3": -0.61, "I4": -0.39}, "work_function_eV": {"clean": 4.92, "with_it": 4.8}, "d_band_centre_of_the_bonded_atoms_when_clean_eV": -2.02, "largest_move_of_a_slab_atom_Å": 0.13, "wavenumbers_cm-1": "104i 18 28 39 49 75 118 249 364 473 694 2100", "structure_Å": "I1 0.00 0.00 2.78; Si2 -2.23 -0.63 1.83; H3 -2.80 -1.50 2.90; I4 -3.85 1.88 2.56; Si(s) -1.29 -2.35 -0.27; Ni(s) -2.73 -0.43 -0.26; Si(s) -3.34 1.84 0.00"}}, "run_times": ["a search for a fragment's poses with the learned potential PET-MAD (94 atoms): 445 s on 16 vCPUs (AMD EPYC).", "a search for a step's saddles with the learned potential PET-MAD (94 atoms): 945 s on 16 vCPUs (AMD EPYC).", "rev-vdW-DF2 search for a saddle and its ends in our DFT code, with the learned potential PET-MAD choosing the steps (94 atoms): 1,487 s on 16 vCPUs (AMD EPYC).", "rev-vdW-DF2 relaxation of a slab in our DFT code (90 atoms): 40 s on 16 vCPUs (AMD EPYC).", "rev-vdW-DF2 single point on a slab in our DFT code, with a search for lower electronic states, 3 runs (90 to 94 atoms): 27 to 289 s each on 16 vCPUs (AMD EPYC).", "r²SCAN+rVV10 single point on a slab in our DFT code, with a search for lower electronic states, 2 runs (90 to 94 atoms): 126 to 178 s each on 16 vCPUs (AMD EPYC).", "optB88-vdW single point on a slab in our DFT code, with a search for lower electronic states, 2 runs (90 to 94 atoms): 44 to 62 s each on 16 vCPUs (AMD EPYC).", "RPBE single point on a slab in our DFT code, with a search for lower electronic states, 2 runs (90 to 94 atoms): 29 to 53 s each on 16 vCPUs (AMD EPYC).", "searches for saddles and their ends with a learned potential, and not DFT (94 atoms): 18 s on one shared H100.", "rev-vdW-DF2 force constants of an adsorbate by finite differences in our DFT code (94 atoms): 457 s on 16 vCPUs (AMD EPYC)."]}